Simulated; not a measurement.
{"step": "CH2NH2* → CH2* + NH2*", "face": "η₂-CuAl(001)", "about": "Part of a network of reactions for the thermal atomic layer deposition of CuAl on itself. The slab was cut from the crystal at rev-vdW-DF2's lattice (a = 12.064, b = 4.085, c = 6.914 Å), and is 11.3 Å thick, with its lowest 70% of atoms held and Al and Cu outermost. That cell is monoclinic, with β = 124.9°. In rev-vdW-DF2 it had the lowest surface energy of 43 endings of 6 low-index faces that aren't polar, each in its smallest cell, at chemical potentials midway between those of the film's equilibria with its two neighbouring solids. In rev-vdW-DF2's tests of this slab with Cl, CO and an adatom, a finer k-mesh than the energies' moved an energy of adsorption by up to 0.02 eV (1.6%), a wider cell (where the site was the same) by 0.01 eV (1.1%), and more held layers by 0.05 eV (3.6%), where the percentages are of those energies' mean size. The film is taken to be this form of the crystal, though it may grow in another, or be amorphous.", "method": "Plane-wave PAW DFT in our DFT code. rev-vdW-DF2 made the structures and vibrations, from starts that learned potentials proposed, and r²SCAN+rVV10, optB88-vdW and RPBE are single points on those structures. optB88-vdW is close kin to rev-vdW-DF2, so their agreement shows little, and RPBE has no dispersion, so it binds large fragments too weakly. A star marks what is adsorbed. Each fragment is alone in its cell on a clean face, where a film that grows is crowded and rough. Energies are electronic, with no zero-point energy unless they say so. The slab is Al60Cu55, with its lowest 80 atoms held, in a cell of 1.23 nm² by 27.5 Å, with a dipole correction. Its k-mesh is 2×2 shifted for structures and 3×3 shifted for energies, which are extrapolated from a Gaussian smearing of 0.2 eV. Each energy had a search for lower electronic states. rev-vdW-DF2's also tested for a magnet, and the other methods have spin only where it found one. Wavenumbers are with the slab held still, so by the reduced mass the stretch of a bond to one of its atoms is too low, by up to about half where that atom is much the lighter. Reactants and products are each at their lowest found, and apart, from runs that aren't among those timed here. Atoms count as bonded within 1.22 times the sum of their covalent radii plus 0.1 Å, and hollows of different stacking aren't told apart.", "search": "The learned potential PET-MAD began 18 scans and 40 guesses with the bonds half made, and refined the lowest, which it also tried at 24 other places. Another learned potential climbed from 32 copies of the lowest tops. DFT tried 4 of the lowest paths, and a lower one may exist. Moves between sites and conformers are taken to be faster than the step. One calculator jumped between all these structures, which is the likely cause of any warning on its trajectory's energy.", "known_errors": ["Against 15 barriers of small molecules on Ru, Rh, Ir and NiAl, derived from measurements (three are those of functionals that match molecular beams, one of them RPBE), the mean absolute error was 0.41 eV (46% of the mean size) in rev-vdW-DF2, 0.50 (55%) in r²SCAN+rVV10, 0.35 (39%) in optB88-vdW and 0.16 (18%) in RPBE. On average rev-vdW-DF2 put the 7 from the gas 0.56 eV (77%) too low, the 5 splittings on the surface 0.29 eV (31%) too low and the 3 recombinations 0.28 eV (22%) too high. In rev-vdW-DF2, 29 differences between them of over 0.2 eV (0.87 on average) were 58% off, and 86% had the right sign. So rev-vdW-DF2 missed our pass mark (0.2 eV and 25%, with differences under 50% off and 85% right in sign). RPBE met it. Trends between faces are barely tested. No measured case had a halogen, a precursor or a large ligand, or was on Mo or a silicide.", "A random 162 steps were searched again on PET-MAD alone, about three times as hard and from another seed. In rev-vdW-DF2 its top was over 0.1 eV lower (about 14% of a typical barrier) in 24, and that much higher in 11. Only 10 of the lower ones were converged saddles that lead to the products, and those were at most 0.5 eV lower.", "As a test of the program alone, VASP made r²SCAN+rVV10 single points on the same structures for 1099 steps of smaller fragments without spin. Its barriers differed from our DFT code's by a mean 0.004 eV (0.6% of their mean size), and by at most 0.03."], "outcome": "The top is a saddle that was converged on DFT's forces, with a negative curvature along its mode. DFT relaxations from its two sides gave the structures before and after it. Those could stop at 0.05 eV/Å, so either may be a shelf and no true minimum.", "top_above_the_reactants_eV": {"rev-vdW-DF2": 1.63, "r²SCAN+rVV10": 1.65, "optB88-vdW": 1.51, "RPBE": 1.55, "range": "0.14 eV, 9% of their mean size (0.14 eV without RPBE)"}, "reaction_energy_eV": {"rev-vdW-DF2": -0.39, "r²SCAN+rVV10": -0.26, "optB88-vdW": -0.53, "RPBE": -0.39, "range": "0.27 eV, 69% of their mean size (0.27 eV without RPBE)", "signs": "agree"}, "rates": {"about": "By transition-state theory, at kT/h over the highest in free energy of the top and the two sides, with no tunnelling, diffusion or count of equivalent paths. Where two fragments meet, a constant is per site, and is to be multiplied by both coverages. The adsorbate's atoms vibrate harmonically on a rigid slab, with imaginary modes and those under 50 cm⁻¹ raised to that, which understates the entropy of what is loosely bound.", "°C": [200, 300, 400], "forward": {"rev-vdW-DF2_zero_point_change_to_the_top_eV": -0.21, "rev-vdW-DF2_prefactor_over_the_top_at_300_°C_per_s": "1.6e+14", "log10_rate_constant_per_s": {"rev-vdW-DF2": [-1.1, 1.8, 3.8], "r²SCAN+rVV10": [-1.3, 1.6, 3.6], "optB88-vdW": [0.2, 2.8, 4.7], "RPBE": [-0.3, 2.4, 4.4], "range": [1.5, 1.2, 1.1], "range_without_RPBE": [1.5, 1.2, 1.1]}}, "backward": {"rev-vdW-DF2_zero_point_change_to_the_top_eV": -0.09, "rev-vdW-DF2_prefactor_over_the_top_at_300_°C_per_s": "1.0e+14", "log10_rate_constant_per_s": {"rev-vdW-DF2": [-6.6, -2.9, -0.3], "r²SCAN+rVV10": [-5.5, -2.0, 0.5], "optB88-vdW": [-6.8, -3.1, -0.4], "RPBE": [-5.8, -2.3, 0.3], "range": [1.3, 1.1, 0.9], "range_without_RPBE": [1.3, 1.1, 0.9]}}}, "in_rev-vdW-DF2": {"apart": {"CH2NH2*": "C to 1 Al; N to 1 Al", "CH2*": "C to 2 Al", "NH2*": "N to 2 Al"}, "along_the_path": {"before": {"eV_against_the_top_on_the_structures_mesh": -1.62, "parting_C1–N4_Å": 1.51, "bonded": "C to 1 Al; N to 1 Al"}, "top": {"eV_against_the_top_on_the_structures_mesh": 0.0, "parting_C1–N4_Å": 2.74, "bonded": "C to 1 Al; N to 1 Al"}, "after": {"eV_against_the_top_on_the_structures_mesh": -0.89, "parting_C1–N4_Å": 4.34, "bonded": "C to 1 Al and 1 Cu; N to 1 Al"}}, "at_the_top": {"bonds_to_the_slab_Å": {"C1–Al(s)": [1.92], "N4–Al(s)": [1.85]}, "own_bonds_Å": {"C1–H2": 1.1, "C1–H3": 1.1, "N4–H5": 1.02, "N4–H6": 1.02}, "bader_charge_e": -1.39, "bader_charges_e": {"C1": -0.73, "H2": 0.02, "H3": 0.01, "N4": -1.38, "H5": 0.34, "H6": 0.35}, "work_function_eV": {"clean": 4.09, "with_it": 4.05}, "moment_of_the_cell_μB": 0.33, "largest_move_of_a_slab_atom_Å": 0.54, "wavenumbers_cm-1": "217i 95 114 127 236 334 390 510 547 572 642 704 1320 1497 2978 3068 3408 3503", "structure_Å": "C1 0.00 0.00 1.99; H2 -0.52 -0.39 2.88; H3 0.97 0.45 2.25; N4 -0.96 2.56 2.01; H5 -1.81 2.11 2.35; H6 -0.49 3.02 2.79; Al(s) -0.58 -0.32 0.19; Al(s) -0.80 3.20 0.28"}}, "run_times": ["a search for a fragment's poses with the learned potential PET-MAD (121 atoms): 339 s on 16 vCPUs (Intel Xeon).", "a search for a step's saddles with the learned potential PET-MAD (121 atoms): 1,514 s on 16 vCPUs (Intel Xeon).", "rev-vdW-DF2 search for a saddle and its ends in our DFT code, with the learned potential PET-MAD choosing the steps, 2 runs (121 atoms): 1,086 to 1,595 s each on 16 vCPUs (AMD EPYC, Intel Xeon).", "rev-vdW-DF2 relaxation of a slab in our DFT code (115 atoms): 109 s on 16 vCPUs (Intel Xeon).", "rev-vdW-DF2 single point on a slab in our DFT code, with a search for lower electronic states, 3 runs (115 to 121 atoms): 61 to 822 s each on 16 vCPUs (AMD EPYC, Intel Xeon).", "r²SCAN+rVV10 single point on a slab in our DFT code, with a search for lower electronic states (115 atoms): 171 s on 16 vCPUs (AMD EPYC).", "optB88-vdW single point on a slab in our DFT code, with a search for lower electronic states (115 atoms): 266 s on 16 vCPUs (Intel Xeon).", "RPBE single point on a slab in our DFT code, with a search for lower electronic states (115 atoms): 43 s on 16 vCPUs (AMD EPYC).", "searches for saddles and their ends with a learned potential, and not DFT (121 atoms): 21 s on one shared H100.", "r²SCAN+rVV10 single point on a slab in our DFT code, with a search for lower electronic states (121 atoms): 304 s on 32 vCPUs (AMD EPYC).", "optB88-vdW single point on a slab in our DFT code, with a search for lower electronic states (121 atoms): 555 s on 32 vCPUs (Intel Xeon).", "RPBE single point on a slab in our DFT code, with a search for lower electronic states (121 atoms): 189 s on 32 vCPUs (AMD EPYC).", "rev-vdW-DF2 force constants of an adsorbate by finite differences in our DFT code (121 atoms): 1,308 s on 16 vCPUs (Intel Xeon)."]}